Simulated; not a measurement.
{"material": "amorphous Hf₀.₉Zn₀.₁O₁.₁₆N₀.₅ on 4H-SiC", "family": "amorphous insulators on GaN and silicon carbide", "design": {"channel": "4H-SiC", "host": "Hf", "guest": "Zn", "share": 0.1, "nitrogen": 0.3}, "what": "one periodic stack of amorphous Hf₀.₉Zn₀.₁O₁.₁₆N₀.₅ and 4H-SiC(0001), with two interfaces", "formula": "Hf34Zn4C120H24N22O51Si120", "method": "Quenched from the melt with the learned potential PET-MAD, and partly relaxed in r²SCAN with the channel's inner planes held. The barriers use this stack's line-up, HSE06 edges for the channel, and dielectric-dependent PBE0 edges for the vibrating glass. The channel is two mirrored halves, whose backs are capped with hydrogen and face each other across a gap.", "check_against_measurements": {"summary": "Barriers for holes were compared with 18 photoemission values from three groups, mostly of simple oxides on GaN. A change of insulator within one group's values was 0.63 eV off, against 1.03 eV for predicting no change, but among the metal oxides alone it was hardly better than predicting no change. Barriers for electrons failed the same check (1.6 eV off, no better than no change), and oxynitrides, the interface's own dipole and the other properties are unchecked.", "properties": {"barrier for holes": {"bar": "missed, with an error in a change of 0.63 eV, where 0.5 was allowed and predicting no change gives 1.03", "least_change_taken_as_resolved": "0.65 eV"}}, "failed": {"barrier for electrons": "an error in a change of 1.63 eV, against a bar of 0.50 and 1.60 for predicting no change"}}, "known_limit": "Against 12 measured cases on GaN and SiC, ten of this method's conduction edges were within about 0.8 eV, as often high as low. MgO's was about 3 eV too low, and that of an oxide of Al and Ti 1.5 eV too high. So a change in the barrier for electrons between insulators was no better than predicting none.", "caveats": ["By our own rule, a cell is partly crystallised if its cations' strongest Bragg peak is over half a perfect crystal's. Glassy ones have 0.15 to 0.4 of it, and some lie between.", "The hybrid's gaps of these glasses can miss those of real films by about 2 eV either way. Silica's is 9.9 eV against a measured 8.9 (Afanas'ev and Stesmans, 2000), and MgO's barriers on GaN are 2.3 eV for holes and 0.1 for electrons, against a measured 1.2 and 2.8 (Supardan and colleagues, 2019)."], "against_photoemission": "This very pair wasn't compared. In the check's HfO₂ on 4H-SiC, the insulator's conduction edge over the channel's valence edge is 0.23 eV above one group's measured value, and the barrier for holes is 0.57 eV above one group's measured value. Nitrogen moves the valence edge, and this design may miss by another amount.", "quench_ps": 13.8, "partly_crystallised": false, "strongest_bragg_peak_of_the_cations": 0.426, "barriers_ev": {"electrons": 0.172, "holes": 1.0}, "r2scan_gap_at_one_k_point_ev": 2.316, "largest_force_left_ev_angstrom": 0.052, "structure_from_learned_potential": {"lattice_angstrom": [[9.228, 5.328, 0.0], [-9.228, 5.328, 0.0], [0.0, 0.0, 43.838]], "sites_fractional": [["Si", 0.9996, 0.5022, 0.6259], ["Si", 0.1648, 0.8321, 0.6268], ["Si", 0.002, 0.0013, 0.6243], ["Si", 0.1651, 0.3307, 0.6232], ["Si", 0.331, 0.6677, 0.6246], ["Si", 0.3347, 0.1669, 0.6255], ["Si", 0.4973, 0.4999, 0.6249], ["Si", 0.6677, 0.8354, 0.6243], ["Si", 0.5009, 0.0033, 0.624], ["Si", 0.6662, 0.3385, 0.6262], ["Si", 0.8338, 0.6681, 0.6263], ["Si", 0.8326, 0.1681, 0.6253], ["C", 0.1656, 0.6675, 0.611], ["C", 0.3323, 0.9987, 0.6111], ["C", 0.1675, 0.1659, 0.6103], ["C", 0.3321, 0.5005, 0.6105], ["C", 0.5003, 0.8348, 0.6112], ["C", 0.4991, 0.3351, 0.6108], ["C", 0.6659, 0.6671, 0.6116], ["C", 0.8344, 0.0018, 0.6108], ["C", 0.6676, 0.1706, 0.6111], ["C", 0.8335, 0.5021, 0.6113], ["C", 0.9994, 0.8335, 0.6111], ["C", 0.9987, 0.334, 0.6113], ["Si", 0.1662, 0.667, 0.5679], ["Si", 0.3328, 0.9995, 0.5679], ["Si", 0.1669, 0.1662, 0.5674], ["Si", 0.3332, 0.5, 0.5675], ["Si", 0.4998, 0.8336, 0.5676], ["Si", 0.4999, 0.3336, 0.5678], ["Si", 0.6668, 0.6665, 0.5679], ["Si", 0.8336, 0.0003, 0.5676], ["Si", 0.6669, 0.1678, 0.5678], ["Si", 0.8334, 0.5006, 0.5681], ["Si", 0.9999, 0.833, 0.5679], ["Si", 0.9993, 0.3336, 0.5678], ["C", 0.1667, 0.5, 0.5535], ["C", 0.3333, 0.8333, 0.5535], ["C", 0.1667, 1.0, 0.5535], ["C", 0.3333, 0.3333, 0.5535], ["C", 0.5, 0.6667, 0.5535], ["C", 0.5, 0.1667, 0.5535], ["C", 0.6667, 0.5, 0.5535], ["C", 0.8333, 0.8333, 0.5535], ["C", 0.6667, 1.0, 0.5535], ["C", 0.8333, 0.3333, 0.5535], ["C", 0.0, 0.6667, 0.5535], ["C", 0.0, 0.1667, 0.5535], ["Si", 0.1667, 0.5, 0.5103], ["Si", 0.3333, 0.8333, 0.5103], ["Si", 0.1667, 1.0, 0.5103], ["Si", 0.3333, 0.3333, 0.5103], ["Si", 0.5, 0.6667, 0.5103], ["Si", 0.5, 0.1667, 0.5103], ["Si", 0.6667, 0.5, 0.5103], ["Si", 0.8333, 0.8333, 0.5103], ["Si", 0.6667, 1.0, 0.5103], ["Si", 0.8333, 0.3333, 0.5103], ["Si", 0.0, 0.6667, 0.5103], ["Si", 0.0, 0.1667, 0.5103], ["C", 0.1667, 0.6667, 0.4959], ["C", 0.3333, 0.0, 0.4959], ["C", 0.1667, 0.1667, 0.4959], ["C", 0.3333, 0.5, 0.4959], ["C", 0.5, 0.8333, 0.4959], ["C", 0.5, 0.3333, 0.4959], ["C", 0.6667, 0.6667, 0.4959], ["C", 0.8333, 0.0, 0.4959], ["C", 0.6667, 0.1667, 0.4959], ["C", 0.8333, 0.5, 0.4959], ["C", 0.0, 0.8333, 0.4959], ["C", 0.0, 0.3333, 0.4959], ["Si", 0.1667, 0.6667, 0.4528], ["Si", 0.3333, 0.0, 0.4528], ["Si", 0.1667, 0.1667, 0.4528], ["Si", 0.3333, 0.5, 0.4528], ["Si", 0.5, 0.8333, 0.4528], ["Si", 0.5, 0.3333, 0.4528], ["Si", 0.6667, 0.6667, 0.4528], ["Si", 0.8333, 0.0, 0.4528], ["Si", 0.6667, 0.1667, 0.4528], ["Si", 0.8333, 0.5, 0.4528], ["Si", 0.0, 0.8333, 0.4528], ["Si", 0.0, 0.3333, 0.4528], ["C", 1.0, 0.5, 0.4386], ["C", 0.1667, 0.8333, 0.4386], ["C", 0.0, 0.0, 0.4386], ["C", 0.1667, 0.3333, 0.4386], ["C", 0.3333, 0.6667, 0.4386], ["C", 0.3333, 0.1667, 0.4386], ["C", 0.5, 0.5, 0.4386], ["C", 0.6667, 0.8333, 0.4386], ["C", 0.5, 1.0, 0.4386], ["C", 0.6667, 0.3333, 0.4386], ["C", 0.8333, 0.6667, 0.4386], ["C", 0.8333, 0.1667, 0.4386], ["Si", 1.0, 0.5, 0.3954], ["Si", 0.1667, 0.8333, 0.3954], ["Si", 0.0, 0.0, 0.3954], ["Si", 0.1667, 0.3333, 0.3954], ["Si", 0.3333, 0.6667, 0.3954], ["Si", 0.3333, 0.1667, 0.3954], ["Si", 0.5, 0.5, 0.3954], ["Si", 0.6667, 0.8333, 0.3954], ["Si", 0.5, 1.0, 0.3954], ["Si", 0.6667, 0.3333, 0.3954], ["Si", 0.8333, 0.6667, 0.3954], ["Si", 0.8333, 0.1667, 0.3954], ["C", 0.1667, 0.6667, 0.381], ["C", 0.3333, 0.0, 0.381], ["C", 0.1667, 0.1667, 0.381], ["C", 0.3333, 0.5, 0.381], ["C", 0.5, 0.8333, 0.381], ["C", 0.5, 0.3333, 0.381], ["C", 0.6667, 0.6667, 0.381], ["C", 0.8333, 0.0, 0.381], ["C", 0.6667, 0.1667, 0.381], ["C", 0.8333, 0.5, 0.381], ["C", 0.0, 0.8333, 0.381], ["C", 0.0, 0.3333, 0.381], ["H", 0.1667, 0.6667, 0.3566], ["H", 0.3333, 0.0, 0.3566], ["H", 0.1667, 0.1667, 0.3566], ["H", 0.3333, 0.5, 0.3566], ["H", 0.5, 0.8333, 0.3566], ["H", 0.5, 0.3333, 0.3566], ["H", 0.6667, 0.6667, 0.3566], ["H", 0.8333, 0.0, 0.3566], ["H", 0.6667, 0.1667, 0.3566], ["H", 0.8333, 0.5, 0.3566], ["H", 0.0, 0.8333, 0.3566], ["H", 0.0, 0.3333, 0.3566], ["Si", 0.999, 0.5053, 0.0002], ["Si", 0.1631, 0.838, 0.0021], ["Si", 0.9996, 0.0022, 0.9999], ["Si", 0.1651, 0.3334, 0.9991], ["Si", 0.327, 0.6675, 0.9977], ["Si", 0.3307, 0.1675, 0.0005], ["Si", 0.4953, 0.501, 0.998], ["Si", 0.6621, 0.83, 0.9993], ["Si", 0.5018, 0.0002, 1.0], ["Si", 0.6617, 0.3317, 0.9994], ["Si", 0.8281, 0.6637, 0.9993], ["Si", 0.8317, 0.1676, 0.9997], ["C", 0.1646, 0.6693, 0.0143], ["C", 0.3351, 0.0021, 0.0145], ["C", 0.1644, 0.1673, 0.0144], ["C", 0.3297, 0.5019, 0.013], ["C", 0.4969, 0.8314, 0.0132], ["C", 0.4974, 0.3355, 0.0138], ["C", 0.6625, 0.666, 0.0138], ["C", 0.8298, 0.9994, 0.0131], ["C", 0.666, 0.1672, 0.0143], ["C", 0.83, 0.4986, 0.014], ["C", 0.9943, 0.8337, 0.0146], ["C", 0.9982, 0.3354, 0.0132], ["Si", 0.1665, 0.6667, 0.0575], ["Si", 0.3342, 0.0007, 0.0576], ["Si", 0.1664, 0.1669, 0.0574], ["Si", 0.3329, 0.5005, 0.0566], ["Si", 0.4993, 0.8325, 0.057], ["Si", 0.4997, 0.3342, 0.0571], ["Si", 0.6658, 0.6665, 0.0571], ["Si", 0.8325, 0.9995, 0.0571], ["Si", 0.6667, 0.167, 0.0574], ["Si", 0.8327, 0.4997, 0.0572], ["Si", 0.9985, 0.8334, 0.0575], ["Si", 0.9997, 0.3338, 0.0571], ["C", 0.1667, 0.5, 0.0717], ["C", 0.3333, 0.8333, 0.0717], ["C", 0.1667, 1.0, 0.0717], ["C", 0.3333, 0.3333, 0.0717], ["C", 0.5, 0.6667, 0.0717], ["C", 0.5, 0.1667, 0.0717], ["C", 0.6667, 0.5, 0.0717], ["C", 0.8333, 0.8333, 0.0717], ["C", 0.6667, 1.0, 0.0717], ["C", 0.8333, 0.3333, 0.0717], ["C", 0.0, 0.6667, 0.0717], ["C", 0.0, 0.1667, 0.0717], ["Si", 0.1667, 0.5, 0.1149], ["Si", 0.3333, 0.8333, 0.1149], ["Si", 0.1667, 1.0, 0.1149], ["Si", 0.3333, 0.3333, 0.1149], ["Si", 0.5, 0.6667, 0.1149], ["Si", 0.5, 0.1667, 0.1149], ["Si", 0.6667, 0.5, 0.1149], ["Si", 0.8333, 0.8333, 0.1149], ["Si", 0.6667, 1.0, 0.1149], ["Si", 0.8333, 0.3333, 0.1149], ["Si", 0.0, 0.6667, 0.1149], ["Si", 0.0, 0.1667, 0.1149], ["C", 0.1667, 0.6667, 0.1293], ["C", 0.3333, 0.0, 0.1293], ["C", 0.1667, 0.1667, 0.1293], ["C", 0.3333, 0.5, 0.1293], ["C", 0.5, 0.8333, 0.1293], ["C", 0.5, 0.3333, 0.1293], ["C", 0.6667, 0.6667, 0.1293], ["C", 0.8333, 0.0, 0.1293], ["C", 0.6667, 0.1667, 0.1293], ["C", 0.8333, 0.5, 0.1293], ["C", 0.0, 0.8333, 0.1293], ["C", 0.0, 0.3333, 0.1293], ["Si", 0.1667, 0.6667, 0.1723], ["Si", 0.3333, 0.0, 0.1723], ["Si", 0.1667, 0.1667, 0.1723], ["Si", 0.3333, 0.5, 0.1723], ["Si", 0.5, 0.8333, 0.1723], ["Si", 0.5, 0.3333, 0.1723], ["Si", 0.6667, 0.6667, 0.1723], ["Si", 0.8333, 0.0, 0.1723], ["Si", 0.6667, 0.1667, 0.1723], ["Si", 0.8333, 0.5, 0.1723], ["Si", 0.0, 0.8333, 0.1723], ["Si", 0.0, 0.3333, 0.1723], ["C", 1.0, 0.5, 0.1865], ["C", 0.1667, 0.8333, 0.1865], ["C", 0.0, 0.0, 0.1865], ["C", 0.1667, 0.3333, 0.1865], ["C", 0.3333, 0.6667, 0.1865], ["C", 0.3333, 0.1667, 0.1865], ["C", 0.5, 0.5, 0.1865], ["C", 0.6667, 0.8333, 0.1865], ["C", 0.5, 1.0, 0.1865], ["C", 0.6667, 0.3333, 0.1865], ["C", 0.8333, 0.6667, 0.1865], ["C", 0.8333, 0.1667, 0.1865], ["Si", 1.0, 0.5, 0.2297], ["Si", 0.1667, 0.8333, 0.2297], ["Si", 0.0, 0.0, 0.2297], ["Si", 0.1667, 0.3333, 0.2297], ["Si", 0.3333, 0.6667, 0.2297], ["Si", 0.3333, 0.1667, 0.2297], ["Si", 0.5, 0.5, 0.2297], ["Si", 0.6667, 0.8333, 0.2297], ["Si", 0.5, 1.0, 0.2297], ["Si", 0.6667, 0.3333, 0.2297], ["Si", 0.8333, 0.6667, 0.2297], ["Si", 0.8333, 0.1667, 0.2297], ["C", 0.1667, 0.6667, 0.2441], ["C", 0.3333, 0.0, 0.2441], ["C", 0.1667, 0.1667, 0.2441], ["C", 0.3333, 0.5, 0.2441], ["C", 0.5, 0.8333, 0.2441], ["C", 0.5, 0.3333, 0.2441], ["C", 0.6667, 0.6667, 0.2441], ["C", 0.8333, 0.0, 0.2441], ["C", 0.6667, 0.1667, 0.2441], ["C", 0.8333, 0.5, 0.2441], ["C", 0.0, 0.8333, 0.2441], ["C", 0.0, 0.3333, 0.2441], ["H", 0.1667, 0.6667, 0.2685], ["H", 0.3333, 0.0, 0.2685], ["H", 0.1667, 0.1667, 0.2685], ["H", 0.3333, 0.5, 0.2685], ["H", 0.5, 0.8333, 0.2685], ["H", 0.5, 0.3333, 0.2685], ["H", 0.6667, 0.6667, 0.2685], ["H", 0.8333, 0.0, 0.2685], ["H", 0.6667, 0.1667, 0.2685], ["H", 0.8333, 0.5, 0.2685], ["H", 0.0, 0.8333, 0.2685], ["H", 0.0, 0.3333, 0.2685], ["N", 0.8454, 0.0309, 0.7185], ["N", 0.3158, 0.6733, 0.9576], ["Hf", 0.8417, 0.8945, 0.8144], ["Hf", 0.1822, 0.0008, 0.6913], ["N", 0.01, 0.0052, 0.841], ["Hf", 0.6104, 0.5146, 0.8111], ["O", 0.1581, 0.3212, 0.962], ["Zn", 0.1023, 0.9825, 0.8792], ["O", 0.6757, 0.7018, 0.78], ["O", 0.1838, 0.1966, 0.8942], ["O", 0.2172, 0.3875, 0.7743], ["Hf", 0.1147, 0.4944, 0.7537], ["N", 0.791, 0.522, 0.7863], ["O", 0.0003, 0.51, 0.6633], ["O", 0.5185, 0.0148, 0.6623], ["N", 0.8156, 0.6534, 0.9607], ["O", 0.1667, 0.3255, 0.6608], ["N", 0.9963, 0.8558, 0.7206], ["N", 0.4953, 0.5094, 0.9587], ["Hf", 0.5326, 0.7158, 0.749], ["O", 0.2227, 0.9197, 0.8531], ["N", 0.0001, 0.8098, 0.9037], ["N", 0.8138, 0.4645, 0.9009], ["O", 0.1877, 0.6593, 0.8922], ["N", 0.4983, 0.2919, 0.9022], ["Hf", 0.6567, 0.5045, 0.6926], ["O", 0.4067, 0.5296, 0.8915], ["Hf", 0.3327, 0.3155, 0.7514], ["Hf", 0.5322, 0.9917, 0.8095], ["Hf", 0.3483, 0.8614, 0.8748], ["O", 0.8336, 0.1687, 0.9613], ["N", 0.9936, 0.3294, 0.9082], ["N", 0.8289, 0.6711, 0.6662], ["Hf", 0.8455, 0.6929, 0.7562], ["O", 0.5229, 0.3226, 0.7221], ["O", 0.4177, 0.5119, 0.7254], ["O", 0.3269, 0.9342, 0.9157], ["Hf", 0.0061, 0.653, 0.693], ["Hf", 0.0222, 0.4602, 0.8723], ["O", 0.8355, 0.3239, 0.8473], ["O", 0.3776, 0.7426, 0.8397], ["O", 0.3291, 0.1605, 0.9633], ["Hf", 0.3873, 0.3449, 0.8708], ["O", 0.9799, 0.6121, 0.8494], ["Hf", 0.1949, 0.0049, 0.8135], ["Hf", 0.6468, 0.4868, 0.9346], ["O", 0.678, 0.8487, 0.6626], ["N", 0.4455, 0.5307, 0.8311], ["Hf", 0.1704, 0.7167, 0.9363], ["Zn", 0.0908, 0.2068, 0.8441], ["Hf", 0.654, 0.2671, 0.8719], ["Hf", 0.6955, 0.3581, 0.7555], ["Hf", 0.0254, 0.0256, 0.752], ["O", 0.8913, 0.3364, 0.7533], ["Hf", 0.8565, 0.6509, 0.8765], ["Hf", 0.3062, 0.4965, 0.6862], ["Hf", 0.5046, 0.1742, 0.6898], ["O", 0.655, 0.8272, 0.9599], ["Hf", 0.5519, 0.7171, 0.8598], ["N", 0.1488, 0.8253, 0.6657], ["Hf", 0.7756, 0.1182, 0.7562], ["O", 0.4882, 0.5039, 0.6634], ["O", 0.6499, 0.1429, 0.7202], ["N", 0.6537, 0.3215, 0.9598], ["O", 0.664, 0.1596, 0.9113], ["O", 0.214, 0.1297, 0.7754], ["O", 0.5221, 0.0604, 0.853], ["O", 0.6578, 0.1802, 0.7862], ["N", 0.3408, 0.6658, 0.7686], ["O", 0.7421, 0.7028, 0.8425], ["O", 0.8528, 0.0052, 0.9141], ["Hf", 0.6574, 0.9936, 0.6916], ["O", 0.8972, 0.0651, 0.7822], ["O", 0.5212, 0.0073, 0.9621], ["O", 0.3395, 0.0024, 0.7182], ["O", 0.3292, 0.6594, 0.662], ["O", 0.8287, 0.1577, 0.6631], ["O", 0.1416, 0.4025, 0.8454], ["O", 0.6938, 0.7, 0.7206], ["O", 0.6934, 0.6697, 0.9055], ["O", 0.1248, 0.4108, 0.7124], ["O", 0.2946, 0.2051, 0.8362], ["O", 0.4937, 0.8263, 0.7157], ["Zn", 0.9, 0.4796, 0.8145], ["O", 0.0059, 0.003, 0.6627], ["Hf", 0.8434, 0.8492, 0.6912], ["Hf", 0.8483, 0.3496, 0.9351], ["N", 0.6544, 0.3473, 0.665], ["O", 0.5091, 0.3681, 0.7774], ["O", 0.0829, 0.5252, 0.7977], ["O", 0.1786, 0.1713, 0.7199], ["N", 0.9858, 0.8639, 0.7848], ["Hf", 0.4584, 0.1381, 0.9355], ["Hf", 0.6639, 0.9831, 0.9288], ["Hf", 0.3392, 0.8526, 0.7493], ["O", 0.5881, 0.9236, 0.7684], ["O", 0.1556, 0.8459, 0.9653], ["O", 0.9997, 0.0084, 0.9618], ["N", 0.8172, 0.5288, 0.7234], ["N", 0.5278, 0.8275, 0.8988], ["Hf", 0.2807, 0.5557, 0.8124], ["O", 0.1436, 0.6828, 0.7314], ["Zn", 0.9981, 0.2193, 0.6925], ["O", 0.6552, 0.8944, 0.8296], ["Hf", 0.4577, 0.6423, 0.9311], ["Hf", 0.0497, 0.1927, 0.9277], ["Hf", 0.8717, 0.8288, 0.9344], ["N", 0.3362, 0.1556, 0.6641], ["N", 0.3389, 0.9429, 0.7902], ["O", 0.6019, 0.3967, 0.8474], ["O", 0.004, 0.52, 0.9613]]}, "structure_after_r2scan": {"lattice_angstrom": [[9.228, 5.328, 0.0], [-9.228, 5.328, 0.0], [0.0, 0.0, 43.838]], "sites_fractional": [["Si", 0.0007, 0.4999, 0.6257], ["Si", 0.1656, 0.83, 0.6269], ["Si", 0.0036, 0.0003, 0.6244], ["Si", 0.1665, 0.3295, 0.6235], ["Si", 0.3321, 0.6659, 0.6251], ["Si", 0.3366, 0.1658, 0.6257], ["Si", 0.4986, 0.4987, 0.6247], ["Si", 0.6692, 0.8342, 0.6248], ["Si", 0.5028, 0.0018, 0.6244], ["Si", 0.667, 0.3373, 0.6265], ["Si", 0.8347, 0.666, 0.6267], ["Si", 0.8341, 0.1671, 0.6256], ["C", 0.167, 0.6658, 0.6111], ["C", 0.334, 0.9972, 0.6113], ["C", 0.1688, 0.1651, 0.6104], ["C", 0.333, 0.4994, 0.6106], ["C", 0.5014, 0.8332, 0.6116], ["C", 0.5002, 0.3341, 0.6107], ["C", 0.6672, 0.6663, 0.6118], ["C", 0.8356, 0.0007, 0.611], ["C", 0.6687, 0.1694, 0.6113], ["C", 0.8348, 0.5008, 0.6114], ["C", 0.0002, 0.8323, 0.6112], ["C", 0.0001, 0.3327, 0.6114], ["Si", 0.1665, 0.6667, 0.568], ["Si", 0.3331, 0.9991, 0.5681], ["Si", 0.1672, 0.166, 0.5675], ["Si", 0.3332, 0.4998, 0.5675], ["Si", 0.5, 0.8332, 0.5679], ["Si", 0.4999, 0.3333, 0.5679], ["Si", 0.6671, 0.6665, 0.568], ["Si", 0.8338, 0.0001, 0.5678], ["Si", 0.6672, 0.1677, 0.568], ["Si", 0.8334, 0.5002, 0.5682], ["Si", 0.9999, 0.8327, 0.5681], ["Si", 0.9995, 0.3332, 0.5679], ["C", 0.1667, 0.5, 0.5535], ["C", 0.3333, 0.8333, 0.5535], ["C", 0.1667, 1.0, 0.5535], ["C", 0.3333, 0.3333, 0.5535], ["C", 0.5, 0.6667, 0.5535], ["C", 0.5, 0.1667, 0.5535], ["C", 0.6667, 0.5, 0.5535], ["C", 0.8333, 0.8333, 0.5535], ["C", 0.6667, 1.0, 0.5535], ["C", 0.8333, 0.3333, 0.5535], ["C", 0.0, 0.6667, 0.5535], ["C", 0.0, 0.1667, 0.5535], ["Si", 0.1667, 0.5, 0.5103], ["Si", 0.3333, 0.8333, 0.5103], ["Si", 0.1667, 1.0, 0.5103], ["Si", 0.3333, 0.3333, 0.5103], ["Si", 0.5, 0.6667, 0.5103], ["Si", 0.5, 0.1667, 0.5103], ["Si", 0.6667, 0.5, 0.5103], ["Si", 0.8333, 0.8333, 0.5103], ["Si", 0.6667, 1.0, 0.5103], ["Si", 0.8333, 0.3333, 0.5103], ["Si", 0.0, 0.6667, 0.5103], ["Si", 0.0, 0.1667, 0.5103], ["C", 0.1667, 0.6667, 0.4959], ["C", 0.3333, 0.0, 0.4959], ["C", 0.1667, 0.1667, 0.4959], ["C", 0.3333, 0.5, 0.4959], ["C", 0.5, 0.8333, 0.4959], ["C", 0.5, 0.3333, 0.4959], ["C", 0.6667, 0.6667, 0.4959], ["C", 0.8333, 0.0, 0.4959], ["C", 0.6667, 0.1667, 0.4959], ["C", 0.8333, 0.5, 0.4959], ["C", 0.0, 0.8333, 0.4959], ["C", 0.0, 0.3333, 0.4959], ["Si", 0.1667, 0.6667, 0.4528], ["Si", 0.3333, 0.0, 0.4528], ["Si", 0.1667, 0.1667, 0.4528], ["Si", 0.3333, 0.5, 0.4528], ["Si", 0.5, 0.8333, 0.4528], ["Si", 0.5, 0.3333, 0.4528], ["Si", 0.6667, 0.6667, 0.4528], ["Si", 0.8333, 0.0, 0.4528], ["Si", 0.6667, 0.1667, 0.4528], ["Si", 0.8333, 0.5, 0.4528], ["Si", 0.0, 0.8333, 0.4528], ["Si", 0.0, 0.3333, 0.4528], ["C", 1.0, 0.5, 0.4386], ["C", 0.1667, 0.8333, 0.4386], ["C", 0.0, 0.0, 0.4386], ["C", 0.1667, 0.3333, 0.4386], ["C", 0.3333, 0.6667, 0.4386], ["C", 0.3333, 0.1667, 0.4386], ["C", 0.5, 0.5, 0.4386], ["C", 0.6667, 0.8333, 0.4386], ["C", 0.5, 1.0, 0.4386], ["C", 0.6667, 0.3333, 0.4386], ["C", 0.8333, 0.6667, 0.4386], ["C", 0.8333, 0.1667, 0.4386], ["Si", 1.0, 0.5, 0.3954], ["Si", 0.1667, 0.8333, 0.3954], ["Si", 0.0, 0.0, 0.3954], ["Si", 0.1667, 0.3333, 0.3954], ["Si", 0.3333, 0.6667, 0.3954], ["Si", 0.3333, 0.1667, 0.3954], ["Si", 0.5, 0.5, 0.3954], ["Si", 0.6667, 0.8333, 0.3954], ["Si", 0.5, 1.0, 0.3954], ["Si", 0.6667, 0.3333, 0.3954], ["Si", 0.8333, 0.6667, 0.3954], ["Si", 0.8333, 0.1667, 0.3954], ["C", 0.1667, 0.6667, 0.381], ["C", 0.3333, 0.0, 0.381], ["C", 0.1667, 0.1667, 0.381], ["C", 0.3333, 0.5, 0.381], ["C", 0.5, 0.8333, 0.381], ["C", 0.5, 0.3333, 0.381], ["C", 0.6667, 0.6667, 0.381], ["C", 0.8333, 0.0, 0.381], ["C", 0.6667, 0.1667, 0.381], ["C", 0.8333, 0.5, 0.381], ["C", 0.0, 0.8333, 0.381], ["C", 0.0, 0.3333, 0.381], ["H", 0.1667, 0.6667, 0.3566], ["H", 0.3333, 0.0, 0.3566], ["H", 0.1667, 0.1667, 0.3566], ["H", 0.3333, 0.5, 0.3566], ["H", 0.5, 0.8333, 0.3566], ["H", 0.5, 0.3333, 0.3566], ["H", 0.6667, 0.6667, 0.3566], ["H", 0.8333, 0.0, 0.3566], ["H", 0.6667, 0.1667, 0.3566], ["H", 0.8333, 0.5, 0.3566], ["H", 0.0, 0.8333, 0.3566], ["H", 0.0, 0.3333, 0.3566], ["Si", 0.0005, 0.5048, 0.0003], ["Si", 0.1648, 0.8369, 0.0022], ["Si", 0.0015, 0.0011, 0.0002], ["Si", 0.1667, 0.3324, 0.9993], ["Si", 0.3276, 0.6669, 0.9979], ["Si", 0.3328, 0.1663, 0.0004], ["Si", 0.4973, 0.5007, 0.9982], ["Si", 0.6631, 0.8291, 0.9997], ["Si", 0.5038, 0.9997, 0.0002], ["Si", 0.6639, 0.3317, 0.9992], ["Si", 0.8294, 0.6632, 0.9993], ["Si", 0.8332, 0.1667, 0.0], ["C", 0.1655, 0.6686, 0.0146], ["C", 0.3364, 0.0011, 0.0145], ["C", 0.1665, 0.1665, 0.0144], ["C", 0.331, 0.5011, 0.013], ["C", 0.498, 0.8308, 0.0135], ["C", 0.4987, 0.3345, 0.0138], ["C", 0.6643, 0.6657, 0.0141], ["C", 0.8315, 0.9985, 0.0132], ["C", 0.6676, 0.1671, 0.0144], ["C", 0.8317, 0.4984, 0.0141], ["C", 0.9961, 0.833, 0.0147], ["C", 0.0, 0.335, 0.0133], ["Si", 0.1666, 0.6665, 0.0575], ["Si", 0.3344, 0.0004, 0.0575], ["Si", 0.1669, 0.1667, 0.0574], ["Si", 0.3331, 0.5003, 0.0566], ["Si", 0.4993, 0.8323, 0.057], ["Si", 0.4999, 0.3339, 0.057], ["Si", 0.666, 0.6663, 0.0571], ["Si", 0.8326, 0.9992, 0.0571], ["Si", 0.6669, 0.167, 0.0573], ["Si", 0.8328, 0.4995, 0.0572], ["Si", 0.9986, 0.833, 0.0575], ["Si", 0.9999, 0.3338, 0.057], ["C", 0.1667, 0.5, 0.0717], ["C", 0.3333, 0.8333, 0.0717], ["C", 0.1667, 1.0, 0.0717], ["C", 0.3333, 0.3333, 0.0717], ["C", 0.5, 0.6667, 0.0717], ["C", 0.5, 0.1667, 0.0717], ["C", 0.6667, 0.5, 0.0717], ["C", 0.8333, 0.8333, 0.0717], ["C", 0.6667, 1.0, 0.0717], ["C", 0.8333, 0.3333, 0.0717], ["C", 0.0, 0.6667, 0.0717], ["C", 0.0, 0.1667, 0.0717], ["Si", 0.1667, 0.5, 0.1149], ["Si", 0.3333, 0.8333, 0.1149], ["Si", 0.1667, 1.0, 0.1149], ["Si", 0.3333, 0.3333, 0.1149], ["Si", 0.5, 0.6667, 0.1149], ["Si", 0.5, 0.1667, 0.1149], ["Si", 0.6667, 0.5, 0.1149], ["Si", 0.8333, 0.8333, 0.1149], ["Si", 0.6667, 1.0, 0.1149], ["Si", 0.8333, 0.3333, 0.1149], ["Si", 0.0, 0.6667, 0.1149], ["Si", 0.0, 0.1667, 0.1149], ["C", 0.1667, 0.6667, 0.1293], ["C", 0.3333, 0.0, 0.1293], ["C", 0.1667, 0.1667, 0.1293], ["C", 0.3333, 0.5, 0.1293], ["C", 0.5, 0.8333, 0.1293], ["C", 0.5, 0.3333, 0.1293], ["C", 0.6667, 0.6667, 0.1293], ["C", 0.8333, 0.0, 0.1293], ["C", 0.6667, 0.1667, 0.1293], ["C", 0.8333, 0.5, 0.1293], ["C", 0.0, 0.8333, 0.1293], ["C", 0.0, 0.3333, 0.1293], ["Si", 0.1667, 0.6667, 0.1723], ["Si", 0.3333, 0.0, 0.1723], ["Si", 0.1667, 0.1667, 0.1723], ["Si", 0.3333, 0.5, 0.1723], ["Si", 0.5, 0.8333, 0.1723], ["Si", 0.5, 0.3333, 0.1723], ["Si", 0.6667, 0.6667, 0.1723], ["Si", 0.8333, 0.0, 0.1723], ["Si", 0.6667, 0.1667, 0.1723], ["Si", 0.8333, 0.5, 0.1723], ["Si", 0.0, 0.8333, 0.1723], ["Si", 0.0, 0.3333, 0.1723], ["C", 1.0, 0.5, 0.1865], ["C", 0.1667, 0.8333, 0.1865], ["C", 0.0, 0.0, 0.1865], ["C", 0.1667, 0.3333, 0.1865], ["C", 0.3333, 0.6667, 0.1865], ["C", 0.3333, 0.1667, 0.1865], ["C", 0.5, 0.5, 0.1865], ["C", 0.6667, 0.8333, 0.1865], ["C", 0.5, 1.0, 0.1865], ["C", 0.6667, 0.3333, 0.1865], ["C", 0.8333, 0.6667, 0.1865], ["C", 0.8333, 0.1667, 0.1865], ["Si", 1.0, 0.5, 0.2297], ["Si", 0.1667, 0.8333, 0.2297], ["Si", 0.0, 0.0, 0.2297], ["Si", 0.1667, 0.3333, 0.2297], ["Si", 0.3333, 0.6667, 0.2297], ["Si", 0.3333, 0.1667, 0.2297], ["Si", 0.5, 0.5, 0.2297], ["Si", 0.6667, 0.8333, 0.2297], ["Si", 0.5, 1.0, 0.2297], ["Si", 0.6667, 0.3333, 0.2297], ["Si", 0.8333, 0.6667, 0.2297], ["Si", 0.8333, 0.1667, 0.2297], ["C", 0.1667, 0.6667, 0.2441], ["C", 0.3333, 0.0, 0.2441], ["C", 0.1667, 0.1667, 0.2441], ["C", 0.3333, 0.5, 0.2441], ["C", 0.5, 0.8333, 0.2441], ["C", 0.5, 0.3333, 0.2441], ["C", 0.6667, 0.6667, 0.2441], ["C", 0.8333, 0.0, 0.2441], ["C", 0.6667, 0.1667, 0.2441], ["C", 0.8333, 0.5, 0.2441], ["C", 0.0, 0.8333, 0.2441], ["C", 0.0, 0.3333, 0.2441], ["H", 0.1667, 0.6667, 0.2685], ["H", 0.3333, 0.0, 0.2685], ["H", 0.1667, 0.1667, 0.2685], ["H", 0.3333, 0.5, 0.2685], ["H", 0.5, 0.8333, 0.2685], ["H", 0.5, 0.3333, 0.2685], ["H", 0.6667, 0.6667, 0.2685], ["H", 0.8333, 0.0, 0.2685], ["H", 0.6667, 0.1667, 0.2685], ["H", 0.8333, 0.5, 0.2685], ["H", 0.0, 0.8333, 0.2685], ["H", 0.0, 0.3333, 0.2685], ["N", 0.8533, 0.0304, 0.7185], ["N", 0.3146, 0.6726, 0.9581], ["Hf", 0.8544, 0.8929, 0.815], ["Hf", 0.1874, 0.998, 0.6909], ["N", 0.02, 0.9945, 0.8424], ["Hf", 0.6234, 0.5097, 0.8115], ["O", 0.162, 0.3189, 0.9622], ["Zn", 0.1183, 0.9739, 0.8796], ["O", 0.687, 0.6962, 0.7803], ["O", 0.1934, 0.193, 0.8944], ["O", 0.2349, 0.3876, 0.7747], ["Hf", 0.1235, 0.4893, 0.7549], ["N", 0.8046, 0.5181, 0.7867], ["O", 0.0007, 0.5046, 0.6632], ["O", 0.5236, 0.013, 0.6627], ["N", 0.8174, 0.6527, 0.9605], ["O", 0.1699, 0.3244, 0.6611], ["N", 0.0034, 0.8547, 0.7207], ["N", 0.5009, 0.5108, 0.9589], ["Hf", 0.5442, 0.7163, 0.7494], ["O", 0.2365, 0.9143, 0.853], ["N", 0.0185, 0.8003, 0.9055], ["N", 0.8241, 0.463, 0.901], ["O", 0.2033, 0.6537, 0.8926], ["N", 0.5087, 0.2905, 0.902], ["Hf", 0.654, 0.5019, 0.6936], ["O", 0.4238, 0.5263, 0.8931], ["Hf", 0.3461, 0.3122, 0.7515], ["Hf", 0.5423, 0.9812, 0.8099], ["Hf", 0.3619, 0.8556, 0.875], ["O", 0.8363, 0.1666, 0.9617], ["N", 0.001, 0.3252, 0.9089], ["N", 0.8301, 0.666, 0.6668], ["Hf", 0.8566, 0.6889, 0.757], ["O", 0.5284, 0.3169, 0.7225], ["O", 0.4306, 0.5076, 0.7244], ["O", 0.3353, 0.9307, 0.9154], ["Hf", 0.0062, 0.6457, 0.6927], ["Hf", 0.0368, 0.4541, 0.8725], ["O", 0.8485, 0.3178, 0.848], ["O", 0.3953, 0.7421, 0.8393], ["O", 0.3351, 0.1581, 0.9631], ["Hf", 0.3973, 0.3426, 0.8704], ["O", 0.9964, 0.6076, 0.8498], ["Hf", 0.2062, 0.9974, 0.8133], ["Hf", 0.6477, 0.4852, 0.9338], ["O", 0.6819, 0.8475, 0.6631], ["N", 0.4611, 0.5285, 0.8327], ["Hf", 0.1692, 0.718, 0.9352], ["Zn", 0.1043, 0.1977, 0.8455], ["Hf", 0.6653, 0.2621, 0.8717], ["Hf", 0.7044, 0.3521, 0.7556], ["Hf", 0.0401, 0.0245, 0.7525], ["O", 0.902, 0.3327, 0.7545], ["Hf", 0.8738, 0.6484, 0.8763], ["Hf", 0.3117, 0.4937, 0.6864], ["Hf", 0.5107, 0.1717, 0.69], ["O", 0.6542, 0.8244, 0.9605], ["Hf", 0.5711, 0.7138, 0.8614], ["N", 0.1492, 0.82, 0.6659], ["Hf", 0.787, 0.1144, 0.7573], ["O", 0.4904, 0.5015, 0.663], ["O", 0.6567, 0.1415, 0.721], ["N", 0.6588, 0.324, 0.9596], ["O", 0.6711, 0.1577, 0.9118], ["O", 0.2291, 0.126, 0.7756], ["O", 0.5354, 0.0556, 0.8531], ["O", 0.6664, 0.1722, 0.7867], ["N", 0.3501, 0.6627, 0.7682], ["O", 0.7582, 0.6974, 0.8421], ["O", 0.8611, 0.0024, 0.9147], ["Hf", 0.6658, 0.9955, 0.692], ["O", 0.9151, 0.0669, 0.7825], ["O", 0.5261, 0.0075, 0.9624], ["O", 0.3424, 0.9981, 0.7179], ["O", 0.331, 0.6563, 0.6626], ["O", 0.8317, 0.1579, 0.6633], ["O", 0.1617, 0.3975, 0.8473], ["O", 0.7017, 0.7002, 0.7207], ["O", 0.7132, 0.6744, 0.9039], ["O", 0.1326, 0.409, 0.7133], ["O", 0.3034, 0.1979, 0.8364], ["O", 0.5021, 0.8309, 0.7177], ["Zn", 0.9113, 0.4722, 0.8149], ["O", 0.0102, 0.0016, 0.6628], ["Hf", 0.8495, 0.8468, 0.6913], ["Hf", 0.8546, 0.3484, 0.9355], ["N", 0.6544, 0.3461, 0.6653], ["O", 0.5209, 0.3626, 0.778], ["O", 0.0963, 0.5157, 0.7995], ["O", 0.1879, 0.1712, 0.7203], ["N", 0.999, 0.8612, 0.7852], ["Hf", 0.4645, 0.1356, 0.9354], ["Hf", 0.6729, 0.9824, 0.9294], ["Hf", 0.3381, 0.8439, 0.7484], ["O", 0.6144, 0.9168, 0.7712], ["O", 0.1581, 0.8437, 0.9654], ["O", 0.0036, 0.005, 0.9622], ["N", 0.8182, 0.5232, 0.7237], ["N", 0.5373, 0.8242, 0.8996], ["Hf", 0.2966, 0.5524, 0.8129], ["O", 0.1399, 0.6753, 0.7333], ["Zn", 0.0031, 0.2166, 0.6928], ["O", 0.6729, 0.8925, 0.8321], ["Hf", 0.4552, 0.6414, 0.9323], ["Hf", 0.0586, 0.1896, 0.9278], ["Hf", 0.8836, 0.8268, 0.9339], ["N", 0.3412, 0.1533, 0.6643], ["N", 0.3495, 0.9346, 0.79], ["O", 0.6106, 0.388, 0.8472], ["O", 0.0055, 0.5186, 0.9616]]}, "definitions": "The barrier for holes is the channel's valence edge less the insulator's, and that for electrons is the insulator's conduction edge less the channel's. By our own rule, the glass's valence edge passes over one filled level for every 20 anions, which in oxides usually puts it 0.2 to 0.7 eV under the highest, and with nitrogen can put it further. Its conduction edge passes over up to as many empty levels that are spread over fewer than ten atoms.", "run_times": ["r²SCAN and HSE06 on the channel's crystal (8 atoms): 8 s on 16 vCPUs (Intel Xeon).", "melt, quench and vibrations of the glass with PET-MAD, 6 runs (106 atoms): 1,632 to 2,166 s each on 4 vCPUs (AMD EPYC).", "r²SCAN relaxation of the glass in the DFT code, 6 runs (106 atoms): 338 to 755 s each on 16 vCPUs (Intel Xeon).", "levels of the glass in the DFT code, once with HSE06 and twice with dielectric-dependent PBE0, 6 runs (106 atoms): 759 to 1,312 s each on 16 vCPUs (Intel Xeon).", "melt and quench of the insulator on the channel with PET-MAD, 10 runs (279 atoms): 999 to 1,825 s each on 16 vCPUs (AMD EPYC).", "r²SCAN relaxation of the stack in the DFT code, 10 runs (375 atoms): 282 to 526 s each on 16 vCPUs (Intel Xeon)."]}